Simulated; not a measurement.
{"formula": "C32H36N2O4S2", "space_group": "P-1", "property": "relaxed structure and formation energy", "method": {"name": "r²SCAN+rVV10", "program": "dft", "known_error": "On molecular and organic crystals with hydrogen in our tests, none with a Hubbard U, it put 14 formation energies 0.1 eV per atom below their measured enthalpies, and made volumes 5% too small, on average. Its competing phases and elements may have used any of our builds. Put on one zero, their energies agreed within 0.13 meV per atom in nine of ten, but about one magnetic run in fifty ended in another state."}, "notes": ["The hull is built from a list of measured and predicted phases of these elements, in the same method. Most of those were relaxed by a learned potential and then loosely by DFT, which in a few left the potential's cell as it was.", "The formation energy leaves out zero-point energy, which matters with so much hydrogen.", "The cohesive energy is relative to free atoms, and not to free molecules.", "An organic compound can lie far above the hull and still keep, since its bonds change only over high barriers.", "The groups are judged by their atoms' distances, and leave out bonds to metals.", "A label such as C1 counts that element's sites, in the structure's order.", "The formation energy is relative to graphite, H₂ molecules, O₂ molecules, N₂ molecules and orthorhombic S₈.", "Our list of phases has no other structure of this formula, so none was compared.", "In a crystal of molecules, the gap in r²SCAN+rVV10 was typically 35 to 45% narrower than by G₀W₀ in our tests."], "structure": {"cell": {"a": 8.405, "b": 9.044, "c": 10.09, "alpha": 105.46, "beta": 104.25, "gamma": 99.95}, "sites": [["C", "2i", 0.0001, 0.2597, 0.2353], ["C", "2i", 0.0208, 0.242, 0.5557], ["C", "2i", 0.0581, 0.1597, 0.6544], ["C", "2i", 0.0669, 0.9033, 0.2944], ["C", "2i", 0.0688, 0.6115, 0.8139], ["C", "2i", 0.1438, 0.7383, 0.4878], ["C", "2i", 0.1473, 0.3265, 0.3705], ["C", "2i", 0.1533, 0.3129, 0.5051], ["C", "2i", 0.1887, 0.6754, 0.9677], ["C", "2i", 0.2311, 0.8845, 0.3392], ["C", "2i", 0.268, 0.8003, 0.4353], ["C", "2i", 0.2631, 0.5486, 0.014], ["C", "2i", 0.351, 0.1805, 0.0443], ["C", "2i", 0.3675, 0.9494, 0.2857], ["C", "2i", 0.4155, 0.4552, 0.4873], ["C", "2i", 0.4466, 0.1234, 0.1597], ["H", "2i", 0.0378, 0.4829, 0.1944], ["H", "2i", 0.0382, 0.9672, 0.2187], ["H", "2i", 0.0444, 0.1917, 0.1507], ["H", "2i", 0.101, 0.8229, 0.7506], ["H", "2i", 0.1339, 0.5568, 0.7401], ["H", "2i", 0.1193, 0.724, 0.0406], ["H", "2i", 0.1718, 0.6687, 0.559], ["H", "2i", 0.1848, 0.1424, 0.6877], ["H", "2i", 0.1615, 0.4469, 0], ["H", "2i", 0.2522, 0.082, 0.9606], ["H", "2i", 0.293, 0.2717, 0.0913], ["H", "2i", 0.2906, 0.7756, 0.9779], ["H", "2i", 0.3413, 0.5928, 0.1272], ["H", "2i", 0.3413, 0.5049, 0.948], ["H", "2i", 0.3947, 0.7835, 0.4668], ["H", "2i", 0.4367, 0.2311, 0.993], ["H", "2i", 0.511, 0.0346, 0.119], ["H", "2i", 0.4586, 0.7786, 0.7522], ["O", "2i", 0.3243, 0.0534, 0.2186], ["O", "2i", 0.5022, 0.9141, 0.2999], ["N", "2i", 0.2955, 0.4068, 0.3628], ["S", "2i", 0.3557, 0.4029, 0.6239]], "relaxed_in": "r²SCAN+rVV10", "before_relaxation": {"source": "a measured one from the Crystallography Open Database", "space_group": "P-1", "cell": {"a": 8.436, "b": 9.551, "c": 10.274, "alpha": 102.2, "beta": 105.77, "gamma": 100.01}, "sites": [["C", "2i", 0.0007, 0.2721, 0.2419], ["C", "2i", 0.025, 0.2473, 0.5564], ["C", "2i", 0.0608, 0.1571, 0.6451], ["C", "2i", 0.0609, 0.9074, 0.3054], ["C", "2i", 0.072, 0.6099, 0.8144], ["C", "2i", 0.1382, 0.7294, 0.4798], ["C", "2i", 0.1486, 0.3341, 0.3751], ["C", "2i", 0.156, 0.3198, 0.5062], ["C", "2i", 0.1946, 0.6673, 0.9617], ["C", "2i", 0.2229, 0.884, 0.3424], ["C", "2i", 0.2591, 0.7943, 0.4298], ["C", "2i", 0.2754, 0.5512, 0.0134], ["C", "2i", 0.332, 0.1595, 0.0401], ["C", "2i", 0.3567, 0.9502, 0.2902], ["C", "2i", 0.4151, 0.4569, 0.4885], ["C", "2i", 0.4276, 0.1175, 0.1606], ["H", "2i", 0.0209, 0.4672, 0.1875], ["H", "2i", 0.0342, 0.9674, 0.2464], ["H", "2i", 0.0367, 0.2139, 0.1709], ["H", "2i", 0.0881, 0.7935, 0.7408], ["H", "2i", 0.1296, 0.5658, 0.7527], ["H", "2i", 0.135, 0.7051, 0.0246], ["H", "2i", 0.1655, 0.6692, 0.5386], ["H", "2i", 0.1688, 0.1402, 0.6712], ["H", "2i", 0.1882, 0.4658, 0.0015], ["H", "2i", 0.2466, 0.0748, 0.976], ["H", "2i", 0.2787, 0.2351, 0.0716], ["H", "2i", 0.2834, 0.7489, 0.9652], ["H", "2i", 0.3411, 0.5904, 0.1111], ["H", "2i", 0.3482, 0.5236, 0.9602], ["H", "2i", 0.3672, 0.7774, 0.4553], ["H", "2i", 0.4078, 0.1962, 0.9934], ["H", "2i", 0.493, 0.0501, 0.1313], ["H", "2i", 0.4942, 0.7956, 0.7695], ["O", "2i", 0.3092, 0.0467, 0.2198], ["O", "2i", 0.4919, 0.9207, 0.3057], ["N", "2i", 0.2963, 0.4119, 0.3659], ["S", "2i", 0.3572, 0.4065, 0.6228]]}}, "values": {"formation_energy_eV_per_atom": -0.16, "energy_above_hull_meV_per_atom": 149, "cohesive_energy_eV_per_atom": 4.87, "band_gap_eV": 2.15, "gap_is_direct": false, "least_direct_gap_eV": 2.28, "density_g_per_cm3": 1.38, "volume_Å3_per_atom": 9.12, "magnetic_order": "none", "covalent_groups_of_non_metals_per_formula_unit": {"C32H36N2O4S2": 1}, "dimensions_of_bonding": 0, "is_polar": false, "nearest_neighbours_Å": {"C–H": 1.08, "C–O": 1.21, "C–N": 1.31, "C–C": 1.38, "C–S": 1.73}, "neighbours": {"C1, C5 and C9": "2 H at 1.09 to 1.10 Å (106 to 107° apart) and 2 C at 1.49 to 1.53 Å (C–C–C 112 to 113°)", "C2 and C10": "3 C at 1.39 to 1.48 Å", "C3, C4, C6 and C11": "1 H at 1.08 to 1.09 Å and 2 C at 1.38 to 1.40 Å (C–C–C 120 to 121°)", "C7": "1 N at 1.36 Å and 2 C at 1.39 and 1.49 Å", "C8": "2 C at 1.39 and 1.46 Å (131° apart) and 1 S at 1.73 Å", "C12 and C13": "3 H at 1.09 Å and 1 C at 1.51 to 1.52 Å", "C14": "2 O at 1.21 and 1.35 Å (124° apart) and 1 C at 1.48 Å", "C15": "1 N at 1.31 Å, 1 C at 1.43 Å (N–C–C 124°) and 1 S at 1.73 Å", "C16": "2 H at 1.09 Å (108° apart), 1 O at 1.45 Å and 1 C at 1.51 Å (O–C–C 107°)", "H1, H2, H3, H4, H5, H6, H7, H8, H9, H10, H11, H12, H13, H14, H15, H16, H17 and H18": "1 C at 1.08 to 1.10 Å", "O1": "2 C at 1.35 and 1.45 Å (117° apart)", "O2": "1 C at 1.21 Å", "N": "2 C at 1.31 and 1.36 Å (112° apart)", "S": "2 C at 1.73 Å (89° apart)"}, "lowest_mixture_of_other_formulas": [{"formula": "C", "share_of_atoms": 0.355}, {"formula": "CH4", "space_group": "I-43m", "share_of_atoms": 0.329, "formation_energy_eV_per_atom": -0.258, "structure_is_from": "the Materials Project"}, {"formula": "H2O", "space_group": "R-3", "share_of_atoms": 0.158, "formation_energy_eV_per_atom": -1.067, "structure_is_from": "the Materials Project"}, {"formula": "(NH4)2S", "space_group": "Fm-3m", "share_of_atoms": 0.109, "formation_energy_eV_per_atom": -0.377, "structure_is_from": "OQMD"}, {"formula": "(NH4)2S5", "space_group": "P2_1/c", "share_of_atoms": 0.049, "formation_energy_eV_per_atom": -0.3, "structure_is_from": "the Materials Project"}], "energy_above_that_mixture_meV_per_atom": 149}, "measured": ["Measured at 291 K: a = 8.436 Å, b = 9.551 Å, c = 10.274 Å, α = 102.20°, β = 105.77° and γ = 100.01° (Journal of Organic Chemistry, 2013; COD 4028049). The relaxed volume is 8.2% smaller. In the measured cell, the relaxed fractional coordinates put every atom but H within 0.23 Å of its measured place, and every H within 0.38 Å. A measured place of H is often rough, above all where it was found with X-rays, which hardly see H and put it too near the atom that it is bonded to."], "notes_on_the_results": {"notes": ["DFT reaches this structure both by itself and after a learned potential has taken the relaxation's first steps. No distortion of lower symmetry was looked for, except any that an order of spins or orbitals brings, so the crystal may be unstable against one.", "Its volume ends 8% smaller than in the measured structure from which it began. The calculation leaves out thermal and zero-point expansion.", "The strongest bonds, judged by their lengths, form separate C₃₂H₃₆O₄N₂S₂ groups, and the shortest contact between those is H–H at 2.25 Å. Between atoms other than H it is C–O at 3.10 Å.", "No moments survive from a start with parallel spins.", "The band gap is indirect, from the zone-boundary point k = (0, 0.5, 0) to the zone-boundary point k = (0.5, −0.5, 0). The least direct gap lies at the zone-boundary point k = (0.5, 0, 0). Here k is in the reciprocal axes of the conventional cell."]}, "run_times": {"relaxation_and_ground_state": ["The learned potential PET-MAD, first guess at the structure, which DFT may not use (76 atoms): 80 s on 4 vCPUs (AMD EPYC).", "r²SCAN+rVV10 single point, 2 runs (76 atoms, spin-polarised): 12 s (18 k-points) and 29 s (12 k-points) on 16 vCPUs.", "r²SCAN+rVV10 relaxation, 5 runs (76 atoms): from 14 s (18 k-points, 2 steps) to 44 s (18 k-points, 14 steps) on 16 vCPUs, summing to 2.2 min.", "r²SCAN+rVV10 single point with band energies, 2 runs (76 atoms, 18 k-points): 19 s (bands at 51 k-points) and 21 s (bands at 77 k-points) on 16 vCPUs (AMD EPYC).", "Together these used 62 vCPU-minutes."]}}